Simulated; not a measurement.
{"material": "amorphous SiO₂/largely crystalline HfO₂ with an oxide layer of 50% Pb and 50% Ti", "family": "dipole layers between amorphous silica and largely crystalline hafnia", "design": {"dopant": "Ti", "codopant": "Pb", "share": 50}, "added_cations_1e14_per_cm2": {"Pb": 3.63, "Ti": 3.63}, "method": "Learned potentials made this structure. NEP89 quenched the two films, and PET-MAD relaxed them, and then, with every mass set to 25 u, melted the middle of the stack at 5000 K, held it at 3200 K for 4.5 ps, cooled it to 1400 K in 9 ps and then to 100 K, and relaxed it. r²SCAN at 500 eV (PAW, Γ point, dipole correction) then relaxed it for up to 12 steps, towards 0.12 eV/Å. Atoms tagged 0 stayed where the potentials put them, and those tagged 2 moved as one body. The undoped stacks' and crystalline oxides' values were calculated beforehand in the DFT code, with the same PAW files. A threshold shift is the vacuum step of a blank, which is the same stack with a layer of HfO₂, less this stack's.", "check_against_measurements": "This method missed its check: for six elements, differences between mean shifts were 0.32 V off, where 0.25 was allowed and predicting no change gives 0.44. That supports a large change's direction, and not its size. The other quantities are unchecked. No measured shift was compared for Pb. Measured with Ti alone, in other stacks: about +0.25 V for 1 nm of its oxide (Maeng et al., Applied Physics Letters 96, 082905, 2010).", "limits": "There is no silicon channel, gate metal or fixed charge, and the layer was put at the interface by hand. The potentials have no explicit long-range electrostatics. PET-MAD's energies favour large dipoles more than r²SCAN's do, so it probably exaggerates differences between layers. The slab's free faces can set its gap. The melt's height is fixed by an assumed volume for each oxide, which the added thickness mostly repeats.", "note": "This is one small glass. Its step scatters from glass to glass by 0.6 to 1.2 V, depending on the layer, so only the mean of many is a prediction. A state's shares are as the DFT code divides it among the atoms, and another division would give other shares.", "zero_of_the_shifts": "The blank only adds HfO₂ to HfO₂, which should shift nothing, yet its vacuum step lies 0.26 ± 0.05 V from that of the stack with no layer, for an unknown cause. So the zero of these shifts is unsure by about that much, and those from the blank were mostly more negative than the measured ones.", "threshold_shift_of_all_cells_V": {"mean": -0.456, "standard_error": 0.061, "cells": 127, "mean_from_the_stack_with_no_layer": -0.196}, "r2SCAN": {"vacuum_step_hafnia_less_silica_eV": -1.862, "slab_gap_eV": 2.502, "highest_filled_state_shares": {"Si": 0.03, "O": 0.72, "Hf": 0.0, "Ti": 0.0, "Pb": 0.24}, "lowest_empty_state_shares": {"Si": 0.01, "O": 0.2, "Hf": 0.02, "Ti": 0.77, "Pb": 0.0}, "threshold_shift_V": 0.246, "largest_force_left_eV_per_angstrom": 0.09, "dopants": {"Pb": {"effective_coordination_number": 3.32, "oxygen_bond_angstrom": 2.32, "share_of_its_oxygens_on_Si": 0.69, "share_of_its_oxygens_on_Hf": 0.54}, "Ti": {"effective_coordination_number": 4.28, "oxygen_bond_angstrom": 1.866, "share_of_its_oxygens_on_Si": 0.12, "share_of_its_oxygens_on_Hf": 0.76}}, "Si_O_Si_bridges": 42, "oxygens_on_one_Si": 12, "O_O_bonds": 0}, "structure_from_the_learned_potentials": {"cell_angstrom": [10.5, 10.5, 29.0], "elements": "Si O Si O O O O O O Si O O O O Si Si O Si O Si O O O O Si O Si Si O O Si O O Si Si Si O O O Si O Si O O O Si Si Si Si O O O O O O O O O O O Si Si O O Si O O Si O O O O Hf O O O O O O O O O O O Hf Hf Hf O Hf O O O O O Hf Hf O O Hf O Hf O O O Hf O O O O Hf Hf O O Hf O O O O Hf Hf O O Hf Hf O O Hf O O Hf O O O Hf Hf O O O Hf O Hf O Hf O O Ti O O O O Ti O O Ti Pb O O Pb O O Pb Pb O Ti", "tags": "11101010110010101110000110000110000010011010110111100110111000100001110011112122211211121222111221212222121122212221211121121112211112211221222211111111111111111111", "positions_angstrom": [[2.032, 10.034, 14.348], [10.366, 0.646, 10.093], [1.198, 7.092, 13.531], [9.895, 1.526, 6.143], [5.995, 3.342, 12.317], [2.95, 8.216, 5.421], [10.204, 6.718, 14.056], [3.954, 6.67, 8.846], [7.612, 5.357, 13.274], [9.912, 2.841, 12.877], [7.539, 0.433, 5.374], [5.524, 9.154, 5.346], [1.231, 7.332, 11.902], [8.316, 4.594, 7.786], [9.058, 0.595, 11.053], [4.426, 3.384, 8.669], [3.593, 2.217, 12.507], [7.158, 4.837, 8.93], [1.819, 2.041, 10.646], [0.412, 2.685, 6.686], [1.203, 8.597, 7.332], [1.874, 0.763, 8.31], [1.94, 2.366, 6.27], [5.543, 5.954, 11.636], [6.228, 7.104, 10.618], [10.326, 4.081, 6.121], [7.068, 9.426, 5.816], [8.041, 10.284, 8.416], [0.317, 2.795, 8.315], [5.24, 8.351, 10.182], [2.105, 1.662, 12.222], [9.375, 7.399, 7.366], [2.1, 6.208, 6.915], [9.219, 7.242, 5.749], [4.06, 9.236, 6.076], [2.875, 1.327, 7.12], [0.959, 2.402, 13.113], [3.12, 4.274, 8.34], [8.546, 5.795, 5.424], [6.17, 4.884, 12.714], [3.468, 0.096, 14.861], [1.636, 7.568, 6.142], [2.218, 5.848, 13.885], [5.764, 4.244, 8.316], [7.744, 4.355, 10.333], [5.002, 2.246, 11.629], [8.265, 1.59, 6.252], [4.041, 8.248, 9.097], [1.439, 7.575, 10.33], [4.57, 2.873, 10.188], [7.89, 10.492, 10.011], [0.289, 7.352, 5.216], [3.415, 0.221, 6.077], [6.805, 6.439, 9.235], [2.647, 8.591, 9.898], [9.588, 9.929, 8.08], [7.391, 7.791, 11.478], [5.697, 0.818, 11.591], [9.105, 2.132, 11.682], [7.849, 1.303, 7.83], [10.303, 8.498, 8.13], [2.657, 5.803, 8.39], [1.588, 6.122, 9.576], [7.112, 9.356, 7.448], [8.732, 4.411, 6.243], [4.313, 8.902, 7.627], [8.168, 8.371, 5.215], [0.928, 1.607, 9.342], [1.861, 8.422, 14.176], [0.047, 8.141, 9.693], [4.19, 2.051, 7.766], [7.878, 3.098, 5.75], [2.505, 7.449, 19.707], [10.009, 4.45, 12.732], [0.73, 1.396, 19.959], [0.135, 4.678, 16.05], [0.708, 4.373, 23.784], [4.224, 0.788, 20.187], [4.209, 4.374, 23.784], [0.709, 9.623, 23.785], [9.461, 1.964, 21.775], [9.072, 6.276, 18.009], [7.758, 0.78, 20.119], [7.709, 9.622, 23.784], [7.709, 4.738, 18.31], [4.5, 0.447, 16.536], [4.078, 4.697, 18.447], [4.21, 9.622, 23.784], [0.614, 5.367, 17.852], [5.96, 9.939, 21.965], [5.958, 1.966, 21.775], [9.46, 9.939, 21.964], [4.235, 7.005, 15.506], [7.397, 8.559, 19.273], [0.8, 9.189, 17.377], [2.459, 8.472, 23.355], [4.206, 7.182, 23.722], [4.192, 5.99, 20.17], [9.46, 3.222, 23.357], [5.872, 3.498, 17.841], [4.21, 5.807, 22.254], [7.712, 4.373, 23.785], [7.712, 7.18, 23.725], [4.211, 1.932, 23.732], [9.239, 7.492, 19.576], [2.459, 4.691, 21.966], [0.894, 10.366, 15.534], [2.107, 3.929, 18.573], [9.46, 4.686, 21.962], [5.96, 3.222, 23.358], [9.46, 8.471, 23.356], [5.888, 6.059, 18.091], [0.71, 7.18, 23.729], [4.211, 0.56, 22.259], [2.454, 7.218, 21.771], [4.339, 8.31, 19.028], [0.71, 1.932, 23.73], [9.094, 1.21, 17.882], [9.344, 2.166, 19.636], [9.232, 4.98, 14.577], [2.461, 1.97, 21.777], [6.177, 0.631, 18.032], [5.93, 7.283, 19.692], [2.46, 3.224, 23.359], [1.656, 9.078, 19.212], [0.667, 7.337, 17.111], [2.654, 2.002, 19.535], [5.961, 4.69, 21.967], [5.96, 7.215, 21.773], [5.928, 1.926, 19.592], [7.534, 3.294, 19.725], [7.606, 4.485, 16.135], [3.232, 1.376, 17.721], [7.711, 0.557, 22.257], [0.709, 5.809, 22.255], [2.886, 9.212, 16.934], [2.856, 6.38, 17.954], [7.71, 1.93, 23.727], [0.711, 0.559, 22.258], [5.289, 4.836, 14.164], [7.712, 5.806, 22.255], [9.463, 7.215, 21.773], [5.96, 8.472, 23.355], [2.461, 9.943, 21.968], [5.568, 1.975, 15.605], [5.831, 3.656, 15.956], [8.881, 10.175, 12.343], [5.439, 9.041, 16.563], [0.656, 6.373, 19.894], [7.678, 6.05, 20.115], [7.926, 10.225, 18.162], [9.228, 2.825, 14.384], [3.998, 4.356, 16.323], [4.051, 7.953, 17.125], [7.127, 7.954, 15.593], [1.899, 0.142, 12.811], [9.717, 3.89, 18.569], [0.086, 2.126, 16.154], [4.301, 3.266, 19.82], [8.147, 9.57, 16.535], [6.764, 9.724, 12.656], [9.084, 5.949, 11.171], [9.676, 9.221, 18.672], [3.703, 5.493, 14.861]]}, "structure_after_r2SCAN": {"cell_angstrom": [10.5, 10.5, 29.0], "elements": "Si O Si O O O O O O Si O O O O Si Si O Si O Si O O O O Si O Si Si O O Si O O Si Si Si O O O Si O Si O O O Si Si Si Si O O O O O O O O O O O Si Si O O Si O O Si O O O O Hf O O O O O O O O O O O Hf Hf Hf O Hf O O O O O Hf Hf O O Hf O Hf O O O Hf O O O O Hf Hf O O Hf O O O O Hf Hf O O Hf Hf O O Hf O O Hf O O O Hf Hf O O O Hf O Hf O Hf O O Ti O O O O Ti O O Ti Pb O O Pb O O Pb Pb O Ti", "tags": "11101010110010101110000110000110000010011010110111100110111000100001110011112122211211121222111221212222121122212221211121121112211112211221222211111111111111111111", "positions_angstrom": [[2.002, 10.238, 14.103], [10.423, 0.647, 10.098], [1.122, 7.287, 13.448], [9.895, 1.526, 6.143], [6.04, 3.388, 12.247], [2.95, 8.216, 5.421], [10.104, 6.945, 13.898], [3.954, 6.67, 8.846], [7.631, 5.481, 13.044], [9.945, 2.978, 12.764], [7.539, 0.433, 5.374], [5.524, 9.154, 5.346], [1.224, 7.439, 11.836], [8.316, 4.594, 7.786], [9.103, 0.64, 11.038], [4.426, 3.384, 8.669], [3.6, 2.343, 12.456], [7.139, 4.877, 8.883], [1.813, 2.217, 10.558], [0.412, 2.685, 6.686], [1.203, 8.597, 7.332], [1.874, 0.763, 8.31], [1.94, 2.366, 6.27], [5.541, 6.025, 11.426], [6.281, 7.165, 10.455], [10.326, 4.081, 6.121], [7.068, 9.426, 5.816], [8.041, 10.284, 8.416], [0.317, 2.795, 8.315], [5.282, 8.416, 10.102], [2.119, 1.818, 12.109], [9.375, 7.399, 7.366], [2.1, 6.208, 6.915], [9.219, 7.242, 5.749], [4.06, 9.236, 6.076], [2.875, 1.327, 7.12], [0.996, 2.548, 13.048], [3.12, 4.274, 8.34], [8.546, 5.795, 5.424], [6.214, 4.964, 12.476], [3.439, 0.337, 14.561], [1.636, 7.568, 6.142], [2.115, 6.033, 13.814], [5.764, 4.244, 8.316], [7.666, 4.457, 10.33], [5.024, 2.286, 11.61], [8.265, 1.59, 6.252], [4.048, 8.254, 9.076], [1.454, 7.629, 10.28], [4.579, 2.889, 10.174], [7.915, 10.524, 10.016], [0.289, 7.352, 5.216], [3.415, 0.221, 6.077], [6.822, 6.499, 9.064], [2.669, 8.625, 9.871], [9.588, 9.929, 8.08], [7.474, 7.822, 11.291], [5.683, 0.847, 11.581], [9.15, 2.204, 11.603], [7.849, 1.303, 7.83], [10.303, 8.498, 8.13], [2.657, 5.803, 8.39], [1.587, 6.156, 9.563], [7.112, 9.356, 7.448], [8.732, 4.411, 6.243], [4.313, 8.902, 7.627], [8.168, 8.371, 5.215], [0.936, 1.63, 9.321], [1.804, 8.622, 14.053], [0.049, 8.181, 9.684], [4.19, 2.051, 7.766], [7.878, 3.098, 5.75], [2.452, 7.874, 19.329], [10.052, 4.581, 12.567], [0.678, 1.809, 19.604], [0.133, 4.945, 15.806], [0.655, 4.853, 23.407], [4.184, 1.212, 19.812], [4.156, 4.854, 23.407], [0.656, 10.103, 23.408], [9.408, 2.444, 21.398], [9.001, 6.684, 17.629], [7.705, 1.21, 19.748], [7.656, 10.102, 23.407], [7.661, 5.138, 17.991], [4.457, 0.768, 16.222], [4.046, 5.099, 18.12], [4.157, 10.102, 23.407], [0.587, 5.733, 17.547], [5.907, 10.42, 21.588], [5.905, 2.446, 21.398], [9.407, 10.419, 21.587], [4.276, 7.32, 15.138], [7.346, 8.974, 18.857], [0.752, 9.567, 17.049], [2.406, 8.952, 22.978], [4.153, 7.662, 23.345], [4.153, 6.423, 19.802], [9.407, 3.702, 22.98], [5.832, 3.867, 17.54], [4.157, 6.287, 21.877], [7.658, 4.853, 23.408], [7.659, 7.661, 23.348], [4.158, 2.412, 23.355], [9.192, 7.904, 19.188], [2.406, 5.171, 21.589], [0.852, 10.67, 15.225], [2.068, 4.312, 18.238], [9.407, 5.166, 21.585], [5.907, 3.702, 22.981], [9.407, 8.951, 22.979], [5.843, 6.462, 17.726], [0.656, 7.66, 23.352], [4.158, 1.04, 21.882], [2.401, 7.698, 21.394], [4.282, 8.71, 18.654], [0.657, 2.412, 23.353], [9.058, 1.64, 17.511], [9.291, 2.584, 19.274], [9.19, 5.175, 14.369], [2.408, 2.45, 21.4], [6.124, 1.02, 17.673], [5.886, 7.719, 19.312], [2.406, 3.704, 22.982], [1.605, 9.507, 18.884], [0.616, 7.715, 16.824], [2.6, 2.406, 19.161], [5.908, 5.17, 21.59], [5.907, 7.695, 21.396], [5.88, 2.342, 19.219], [7.487, 3.713, 19.4], [7.586, 4.782, 15.854], [3.157, 1.739, 17.351], [7.658, 1.037, 21.88], [0.656, 6.289, 21.878], [2.84, 9.534, 16.618], [2.81, 6.75, 17.594], [7.657, 2.411, 23.35], [0.658, 1.039, 21.881], [5.293, 5.049, 13.902], [7.659, 6.286, 21.878], [9.41, 7.695, 21.396], [5.906, 8.952, 22.978], [2.408, 10.423, 21.59], [5.517, 2.282, 15.287], [5.813, 3.947, 15.65], [8.916, 10.245, 12.338], [5.41, 9.373, 16.23], [0.599, 6.791, 19.55], [7.625, 6.492, 19.749], [7.891, 10.645, 17.771], [9.24, 3.008, 14.254], [3.989, 4.68, 16.033], [4.021, 8.285, 16.753], [7.168, 8.186, 15.404], [1.856, 0.269, 12.553], [9.672, 4.332, 18.3], [0.242, 2.444, 15.914], [4.24, 3.675, 19.481], [8.101, 9.968, 16.163], [6.799, 9.71, 12.506], [9.152, 6.019, 10.965], [9.626, 9.642, 18.32], [3.722, 5.779, 14.576]]}, "run_times": ["melt and quench of 2 cells with the learned potential PET-MAD, 64 runs (164 atoms): 3,334 to 6,077 s each on 4 vCPUs (AMD EPYC).", "r²SCAN relaxation, 127 runs (164 atoms): 115 to 1,108 s each on 16 vCPUs (AMD EPYC, Intel Xeon).", "HSE06 single point, 4 runs (164 atoms): 477 to 693 s each on 16 vCPUs (AMD EPYC)."]}